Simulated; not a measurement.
{"series": "Ions by the loss of F from CrOₙF, in the gas", "what_changes": "the number of O ligands, n", "about": "These values are gathered from the members' own records, and the series may have further members that aren't given here. A pair of members is compared in the methods that have both. The methods disagree on it if two put it in opposite orders, each by more than any stated margin, and it's otherwise too close to tell if one is within that margin. Signs are counted likewise. A percentage is null where the mean size is within the margin. Agreement between methods doesn't show that they're right.", "quantities": [{"quantity": "the threshold at 0 K of dissociative attachment, with the electron on what is lost, in eV", "methods_and_checks": ["A threshold is the least energy that an electron has to bring for the parts at rest, with no barrier or resonance calculated, and a negative one means that the step gives out energy. Single points in PySCF, in a triple-zeta basis with diffuse functions (quadruple zeta for CCSD(T)), on ωB97X-D3(BJ) structures, with a shared spin–orbit shift and, unless the value is vertical, zero-point energy. A member may never have been made. Each ion has the lowest form that any start reached. Other isomers weren't searched for, and may lie lower. Thresholds of attachment aren't checked against measurements."], "members": [{"member": "e⁻ + CrF → Cr + F⁻", "ωB97M-V": 1.63, "PBE0-D3(BJ)": 1.54, "r²SCAN-D4": 1.68, "B2GP-PLYP-D3(BJ)": 1.48, "CCSD(T)": 1.69}, {"member": "e⁻ + CrOF → CrO + F⁻", "note": "In the reference determinant of B2GP-PLYP-D3(BJ), CrOF is a mixture of spins (⟨S²⟩ is 4.19, against 3.75 for a pure quartet), which makes B2GP-PLYP-D3(BJ) less sure. In the reference determinant of B2GP-PLYP-D3(BJ), CrO is a mixture of spins (⟨S²⟩ is 6.56, against 6.00 for a pure quintet), which makes B2GP-PLYP-D3(BJ) less sure.", "ωB97M-V": 2.26, "PBE0-D3(BJ)": 2.2, "r²SCAN-D4": 2.39, "B2GP-PLYP-D3(BJ)": 2.38, "CCSD(T)": 2.49}, {"member": "e⁻ + CrO2F → CrO2 + F⁻", "note": "The double hybrid lies 1.47 eV outside the other functionals' range for this value. Either side may be wrong, as where one determinant describes a species badly. In the reference determinant of CCSD(T), CrO2F is a mixture of spins (⟨S²⟩ is 1.22, against 0.75 for a pure doublet), which makes CCSD(T) and B2GP-PLYP-D3(BJ) less sure. Its own record has more doubts.", "ωB97M-V": 1.45, "PBE0-D3(BJ)": 1.52, "r²SCAN-D4": 2.09, "B2GP-PLYP-D3(BJ)": -0.02, "CCSD(T)": 1.69}], "agreement": {"margin": 0.05, "all methods": {"on_each_member's_sign": {"agree": 2, "disagree": 0, "too_close_to_tell": 1}, "on_each_pair's_order": {"agree": 2, "disagree": 1}}, "PBE0-D3(BJ) against ωB97M-V": {"on_each_member's_sign": {"agree": 3, "disagree": 0}, "on_each_pair's_order": {"agree": 2, "disagree": 0, "too_close_to_tell": 1}, "mean_difference": -0.0267, "mean_absolute_difference_as_percent_of_the_mean_size": 4.1, "mean_absolute_difference_in_changes_between_members_as_percent_of_their_mean_size": 19.8}, "r²SCAN-D4 against ωB97M-V": {"on_each_member's_sign": {"agree": 3, "disagree": 0}, "on_each_pair's_order": {"agree": 2, "disagree": 1}, "mean_difference": 0.273, "mean_absolute_difference_as_percent_of_the_mean_size": 15.4, "mean_absolute_difference_in_changes_between_members_as_percent_of_their_mean_size": 72.8}, "B2GP-PLYP-D3(BJ) against ωB97M-V": {"on_each_member's_sign": {"agree": 2, "disagree": 0, "too_close_to_tell": 1}, "on_each_pair's_order": {"agree": 3, "disagree": 0}, "mean_difference": -0.5, "mean_absolute_difference_as_percent_of_the_mean_size": 32.6, "mean_absolute_difference_in_changes_between_members_as_percent_of_their_mean_size": 196.3}, "CCSD(T) against ωB97M-V": {"on_each_member's_sign": {"agree": 3, "disagree": 0}, "on_each_pair's_order": {"agree": 2, "disagree": 0, "too_close_to_tell": 1}, "mean_difference": 0.177, "mean_absolute_difference_as_percent_of_the_mean_size": 9.9, "mean_absolute_difference_in_changes_between_members_as_percent_of_their_mean_size": 22.2}}}, {"quantity": "the threshold at 0 K of dissociative ionisation, in eV", "methods_and_checks": ["A threshold is the least energy that an electron has to bring for the parts at rest, with no barrier or resonance calculated, and a negative one means that the step gives out energy. Single points in PySCF, in a triple-zeta basis with diffuse functions (quadruple zeta for CCSD(T)), on ωB97X-D3(BJ) structures, with a shared spin–orbit shift and, unless the value is vertical, zero-point energy. A member may never have been made. Each ion has the lowest form that any start reached. Other isomers weren't searched for, and may lie lower. The check that follows covers only the members that are marked as within it. On 16 measured thresholds of dissociative ionisation (of halomethanes, three hydrides and three carbonyls), ωB97M-V is off by a mean of 0.25 eV (2.1%), which passes the limit of 3% that was set beforehand, as do its trends."], "members": [{"member": "e⁻ + CrF → Cr⁺ + F + 2 e⁻", "ωB97M-V": 11.74, "PBE0-D3(BJ)": 11.82, "r²SCAN-D4": 12.33, "B2GP-PLYP-D3(BJ)": 11.59, "CCSD(T)": 11.82}, {"member": "e⁻ + CrOF → CrO⁺ + F + 2 e⁻", "note": "In the reference determinant of B2GP-PLYP-D3(BJ), CrOF is a mixture of spins (⟨S²⟩ is 4.19, against 3.75 for a pure quartet), which makes B2GP-PLYP-D3(BJ) less sure. In the reference determinant of CCSD(T), CrO⁺ is a mixture of spins (⟨S²⟩ is 4.21, against 3.75 for a pure quartet), which makes CCSD(T) and B2GP-PLYP-D3(BJ) less sure.", "ωB97M-V": 13.61, "PBE0-D3(BJ)": 13.66, "r²SCAN-D4": 14.09, "B2GP-PLYP-D3(BJ)": 13.96, "CCSD(T)": 13.95}, {"member": "e⁻ + CrO2F → CrO2⁺ + F + 2 e⁻", "note": "The double hybrid lies 2.61 eV outside the other functionals' range for this value. Either side may be wrong, as where one determinant describes a species badly. In the reference determinant of CCSD(T), CrO2F is a mixture of spins (⟨S²⟩ is 1.22, against 0.75 for a pure doublet), which makes CCSD(T) and B2GP-PLYP-D3(BJ) less sure.", "ωB97M-V": 14.65, "PBE0-D3(BJ)": 14.63, "r²SCAN-D4": 14.88, "B2GP-PLYP-D3(BJ)": 12.02, "CCSD(T)": 14.41}], "agreement": {"margin": 0.05, "all methods": {"on_each_member's_sign": {"agree": 3, "disagree": 0}, "on_each_pair's_order": {"agree": 2, "disagree": 1}}, "PBE0-D3(BJ) against ωB97M-V": {"on_each_member's_sign": {"agree": 3, "disagree": 0}, "on_each_pair's_order": {"agree": 3, "disagree": 0}, "mean_difference": 0.0367, "mean_absolute_difference_as_percent_of_the_mean_size": 0.4, "mean_absolute_difference_in_changes_between_members_as_percent_of_their_mean_size": 3.4}, "r²SCAN-D4 against ωB97M-V": {"on_each_member's_sign": {"agree": 3, "disagree": 0}, "on_each_pair's_order": {"agree": 3, "disagree": 0}, "mean_difference": 0.433, "mean_absolute_difference_as_percent_of_the_mean_size": 3.3, "mean_absolute_difference_in_changes_between_members_as_percent_of_their_mean_size": 12.4}, "B2GP-PLYP-D3(BJ) against ωB97M-V": {"on_each_member's_sign": {"agree": 3, "disagree": 0}, "on_each_pair's_order": {"agree": 2, "disagree": 1}, "mean_difference": -0.81, "mean_absolute_difference_as_percent_of_the_mean_size": 7.8, "mean_absolute_difference_in_changes_between_members_as_percent_of_their_mean_size": 102.4}, "CCSD(T) against ωB97M-V": {"on_each_member's_sign": {"agree": 3, "disagree": 0}, "on_each_pair's_order": {"agree": 3, "disagree": 0}, "mean_difference": 0.06, "mean_absolute_difference_as_percent_of_the_mean_size": 1.7, "mean_absolute_difference_in_changes_between_members_as_percent_of_their_mean_size": 19.9}}}, {"quantity": "the threshold at 0 K of dissociative attachment, with the electron on what remains, in eV", "methods_and_checks": ["A threshold is the least energy that an electron has to bring for the parts at rest, with no barrier or resonance calculated, and a negative one means that the step gives out energy. Single points in PySCF, in a triple-zeta basis with diffuse functions (quadruple zeta for CCSD(T)), on ωB97X-D3(BJ) structures, with a shared spin–orbit shift and, unless the value is vertical, zero-point energy. A member may never have been made. Each ion has the lowest form that any start reached. Other isomers weren't searched for, and may lie lower. Thresholds of attachment aren't checked against measurements."], "members": [{"member": "e⁻ + CrF → Cr⁻ + F", "ωB97M-V": 4.41, "PBE0-D3(BJ)": 4.44, "r²SCAN-D4": 4.64, "B2GP-PLYP-D3(BJ)": 4.36, "CCSD(T)": 4.41}, {"member": "e⁻ + CrOF → CrO⁻ + F", "note": "The methods disagree on the spin of CrO⁻: the quartet is lower in ωB97M-V, by up to 0.02 eV. The relaxed CrO⁻ is taken as the sextet in every method. In the reference determinant of B2GP-PLYP-D3(BJ), CrOF is a mixture of spins (⟨S²⟩ is 4.19, against 3.75 for a pure quartet), which makes B2GP-PLYP-D3(BJ) less sure.", "ωB97M-V": 4.43, "PBE0-D3(BJ)": 4.27, "r²SCAN-D4": 4.42, "B2GP-PLYP-D3(BJ)": 4.25, "CCSD(T)": 4.68}, {"member": "e⁻ + CrO2F → CrO2⁻ + F", "note": "CCSD(T) is unsure, since its triples move it by 0.72 eV for this value. The double hybrid lies 1.08 eV outside the other functionals' range for this value. Either side may be wrong, as where one determinant describes a species badly. Its own record has more doubts.", "ωB97M-V": 2.29, "PBE0-D3(BJ)": 2.23, "r²SCAN-D4": 2.86, "B2GP-PLYP-D3(BJ)": 1.15, "CCSD(T)": 2.6}], "agreement": {"margin": 0.05, "all methods": {"on_each_member's_sign": {"agree": 3, "disagree": 0}, "on_each_pair's_order": {"agree": 2, "disagree": 1}}, "PBE0-D3(BJ) against ωB97M-V": {"on_each_member's_sign": {"agree": 3, "disagree": 0}, "on_each_pair's_order": {"agree": 2, "disagree": 0, "too_close_to_tell": 1}, "mean_difference": -0.0633, "mean_absolute_difference_as_percent_of_the_mean_size": 2.2, "mean_absolute_difference_in_changes_between_members_as_percent_of_their_mean_size": 8.9}, "r²SCAN-D4 against ωB97M-V": {"on_each_member's_sign": {"agree": 3, "disagree": 0}, "on_each_pair's_order": {"agree": 2, "disagree": 0, "too_close_to_tell": 1}, "mean_difference": 0.263, "mean_absolute_difference_as_percent_of_the_mean_size": 7.3, "mean_absolute_difference_in_changes_between_members_as_percent_of_their_mean_size": 27.1}, "B2GP-PLYP-D3(BJ) against ωB97M-V": {"on_each_member's_sign": {"agree": 3, "disagree": 0}, "on_each_pair's_order": {"agree": 2, "disagree": 0, "too_close_to_tell": 1}, "mean_difference": -0.457, "mean_absolute_difference_as_percent_of_the_mean_size": 12.3, "mean_absolute_difference_in_changes_between_members_as_percent_of_their_mean_size": 50.9}, "CCSD(T) against ωB97M-V": {"on_each_member's_sign": {"agree": 3, "disagree": 0}, "on_each_pair's_order": {"agree": 2, "disagree": 0, "too_close_to_tell": 1}, "mean_difference": 0.187, "mean_absolute_difference_as_percent_of_the_mean_size": 5.0, "mean_absolute_difference_in_changes_between_members_as_percent_of_their_mean_size": 14.5}}}]}